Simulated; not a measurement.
{"formula": "WMo3", "space_group": "Cmcm", "property": "optical response and colour of a metal", "method": {"name": "r²SCAN", "program": "dft", "known_error": "In our tests on 21 metals, its reflectance near 633 nm missed the measured one by 4 percentage points in the median, but by 19 to 28 in copper, TiN and AuAl₂, and in an earlier test by 38 in VN."}, "notes": ["The spectrum is that of independent particles, without local fields or spin–orbit coupling. The free electrons' damping isn't calculated, but taken as 0.1 eV. The transitions between bands are smeared by 0.1 eV, and their lifetimes, which would smooth peaks and dips, are left out.", "A reflectance is a flat surface's at normal incidence, and the colour is that of its mirror reflection in daylight. They and ε are means over polarisations. The film is free-standing and has that mean ε, and the sunlight is AM1.5G. The sphere is far smaller than the wavelength, and a value for a range is a mean over photon energy.", "The lowest plasmon is taken as the first energy at which ε₁ rises through zero with an ε₂ under 2, or under 5 if that zero is sharp. The strongest peak of energy loss can lie far higher. Over 8 eV ε₁ often grazes zero, so the plasmon can be many eV wide, and another zero could have counted. Its energy hasn't been tested against measurement."], "structure": {"cell": {"a": 6.311, "b": 8.927, "c": 4.462}, "sites": [["W", "4c", 0, 0.1243, 0.25], ["Mo", "4c", 0, 0.6257, 0.25], ["Mo", "8g", 0.2496, 0.375, 0.25]], "relaxed_in": "r²SCAN", "starting_structure": "a calculated one from the Alexandria database"}, "values": {"unscreened_plasma_energy_of_free_electrons_eV": 7.73, "least_unscreened_plasma_energy_over_polarisations_eV": 7.63, "polarisation_of_plasmon_and_onset": "none, as they are those of the mean ε", "lowest_plasmon_eV": 10.95, "interband_onset_eV": null, "reflectance_percent": {"450 nm": 60, "550 nm": 58, "633 nm": 58, "650 nm": 58}, "permittivity_at_633_nm": {"ε1": 3.8, "ε2": 29}, "interband_ε2": {"0.5 eV": 35, "0.75 eV": 26, "1 eV": 23, "1.25 eV": 20, "1.5 eV": 22, "2 eV": 28, "3 eV": 24, "5 eV": 26}, "colour_CIELAB": {"L*": 81, "a*": 1, "b*": -1, "C*": 1}, "sunlight_absorbed_by_an_opaque_piece_percent": 35, "daylight_through_a_10_nm_film_percent": 15, "width_of_hyperbolic_range_eV": 0.0, "absorption_of_a_small_sphere_in_water_um2_per_um3": {"400 to 700 nm": 9.2, "700 to 1350 nm": 4.8}, "mean_interband_ε2_from_800_to_2500_nm": 23}, "ground_state": {"method": "r²SCAN", "program": "dft", "energy_above_hull_meV_per_atom": 3, "magnetic_order": "none"}, "notes_on_the_results": {"notes": ["The free electrons' plasma energy is 7.73 eV (7.8 along a, 7.7 along b and 7.6 along c). The mean ε₁ first rises through zero at 1.52 eV, but with an ε₂ of 24 that is too damped to count as a plasmon. The lowest zero that is sharp, or has little loss, is the plasmon at 10.95 eV.", "Up to 8 eV, the mean ε₂ of the transitions between bands has local peaks of 30 at 2.6 eV and 28 at 4.8 eV. It is already over 1 at 0.3 eV, the lowest energy that is looked at, so no onset is given. A clear window, in which it stays under 1 just above the plasmon, is looked for only where the plasmon lies under 5 eV.", "The absorption of a small sphere of it in water has no strong, clear peak between 0.5 and 5 eV, but rises to 19 μm² per μm³ by 5 eV. The sphere's plasmon needs ε₁ near −3.5 and a small ε₂.", "From 4.43 eV to 4.57 eV, ε₁ is negative for one polarisation and positive for another, and that is the widest of several such stretches. But to count as hyperbolic it has to be larger in size than ε₂ in both, and no such range is 0.05 eV wide. Within that stretch it comes nearest at 4.54 eV, where ε is 0.30 + 26i along a, −0.23 + 25i along b and −0.33 + 25i along c."]}, "run_times": {"this_property": ["r²SCAN single point with independent-particle optics (8 atoms, 480 k-points, 79 empty bands): 68 min on 4 vCPUs (AMD EPYC)."]}}